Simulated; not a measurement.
{"formula": "PaIBr6", "space_group": "C2/m", "property": "orbital make-up of the electronic states", "method": {"name": "r²SCAN+rVV10, with Löwdin's projections of the states", "program": "our DFT code", "known_error": "In our tests on 61 crystals, our DFT code and VASP agreed within 0.05 eV on a centre and 1 point on a share nine times in ten, but another choice of orbitals often changes a share by 10 to 60% of itself, and typically moves a centre by 0.1 eV, or by 0.3 for an early metal's d and 0.7 for a metal's p."}, "notes": ["Our DFT code projects the states on free atoms' orbitals, made orthogonal by Löwdin's method, and our own script averages over energy, so counts and shares are approximate.", "A shell's centre is the mean energy of the middle 80% of its filled states, over all its element's atoms, and its marks are the means around their 10% and 90% points. Its count includes its share of the bonds, so a formally empty shell has one too.", "Energies are from the valence-band top, and states are counted down to −12 eV, or −17 for Pa 6d, I 5p and Br 4p. A shell may have gaps between its marks, so its centre is a mean and needn't be a level. Weight in a distant band can pull a mark far out, and the centre too.", "In reality the 5f states of Pa are much changed by spin–orbit coupling and by correlation, which are left out, so their figures are only a rough guide.", "The shares of the highest filled and the lowest empty state are means over any states that are degenerate with them. Those within 0.3 eV can differ, since a flatter band nearby can outweigh that state.", "The rest of the states lies in shells that aren't named, such as most elements' outer s, or in no orbital, as between the atoms. Most metals' empty p shells aren't projected on, so their neighbours' counts and shares take in part of that weight.", "The d shell of Pa is wide enough to take in part of the neighbours' states, so its weight in the filled states can be too high.", "These states are calculated without spin–orbit coupling, which would split Br 4p and I 5p.", "The remaining notes are on the crystal's structure and ground state.", "Few compounds of Pa have been made, so a missing competing phase is likelier than usual.", "Where empty 5f levels set the gap, that in r²SCAN+rVV10 can be far narrower than a hybrid functional's, and we haven't tested it against measurement.", "With spin–orbit coupling a gap in r²SCAN+rVV10 is usually too narrow, so it needn't be nearer the real one than the gap without."], "structure": {"cell": {"a": 6.973, "b": 11.358, "c": 8.564, "beta": 110.77}, "sites": [["Pa", "2a", 0, 0, 0], ["I", "2d", 0, 0.5, 0.5], ["Br", "4i", 0.4329, 0, 0.1689], ["Br", "8j", 0.0459, 0.1639, 0.7938]], "relaxed_in": "r²SCAN+rVV10", "starting_structure": "a calculated one from the Alexandria database"}, "values": {"filled_shells": {"Pa 6d": {"electrons_per_atom": 2.6, "centre_eV": null, "lower_mark_eV": null, "upper_mark_eV": -1.4}, "Pa 5f": {"electrons_per_atom": 1.6, "centre_eV": -1.19, "lower_mark_eV": -1.9, "upper_mark_eV": -0.8}, "I 5p": {"electrons_per_atom": 4.8, "centre_eV": -1.07, "lower_mark_eV": -4.4, "upper_mark_eV": -0.1}, "Br 4p": {"electrons_per_atom": 5.1, "centre_eV": -1.7, "lower_mark_eV": -3.2, "upper_mark_eV": -0.6}}, "shares_within_0.3_eV_of_the_valence_band_top_percent": {"I 5p": 64, "Br 4p": 33, "Pa 5f": 1, "Pa 6d": 1, "the rest": 1}, "shares_within_0.3_eV_of_the_conduction_band_bottom_percent": {"Pa 5f": 83, "I 5p": 9, "Br 4p": 6, "Pa 6d": 1, "the rest": 2}, "shares_of_the_highest_filled_state_percent": {"I 5p": 50, "Br 4p": 47, "Pa 5f": 2}, "shares_of_the_lowest_empty_state_percent": {"Pa 5f": 58, "I 5p": 27, "Br 4p": 12, "the rest": 3}}, "ground_state": {"method": "r²SCAN+rVV10", "program": "our DFT code", "energy_above_hull_meV_per_atom": 38, "magnetic_order": "none"}, "notes_on_the_results": {"notes": ["Part of Pa 6d lies far down, among the s bands, which pull its lower mark down to −14.0 eV, and can pull its centre too, which comes out at −4.13 eV, so neither is given as a value."]}, "run_times": {"this_property": ["Our DFT code, r²SCAN+rVV10 single point with density of states (8 atoms, 75 k-points, 700-point k-mesh for the density of states): 35 s on 16 vCPUs (Intel Xeon)."]}}